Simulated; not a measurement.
{"material": "amorphous Nb₂O₅ on monolayer MoSe₂", "family": "amorphous insulators on monolayer channels", "design": {"channel": "MoSe2", "host": "Nb", "guest": null, "share": 0.2, "nitrogen": 0}, "what": "one periodic stack of amorphous Nb₂O₅ and monolayer MoSe₂, with two interfaces", "formula": "Mo12Nb34H8O89Se24", "method": "A stack is periodic, with one perfect trigonal prismatic sheet of 12 formula units between the two faces of a film of the insulator. The film was melted and quenched alone by the learned potential PET-MAD, with every mass set to 25 u, and four hydrogens on each face, which extra anions balance (two H₂O in an oxide). Restraints kept it within 21 Å, the anions apart, and each hydrogen on an anion near its face. That potential, with D3's dispersion, laid the sheet on the film and set the stack's height. Then r²SCAN+rVV10 relaxed its atoms for up to about eight steps at Γ, and r²SCAN at one other k-point lined up the sheet and the film's middle by the potentials at their atoms. The insulator's edges are medians over 6 cells of the glass alone, which PET-MAD quenched and r²SCAN relaxed. They are from PBE0 with 1/ε∞ of exact exchange, in one snapshot of PET-MAD's zero-point and 300 K vibrations. The sheet is cut from the 2H crystal, as r²SCAN+rVV10 relaxes that. Its edges are the free sheet's in HSE06, each moved as spin–orbit coupling moves r²SCAN's. The code is our DFT code, but for the crystal, the spin–orbit shifts and the glass's ε∞, which are VASP's.", "check_against_measurements": {"summary": "This method failed its check, against 20 barriers for holes by photoemission on MoS₂ and WS₂ of one or more layers. A change of insulator was 1.31 eV off (root mean square), where 0.5 was allowed and predicting no change gives 1.28. The values were 1.0 eV off, and the worst, one each of TiO₂ and ZnO, 2.5 eV. Three changes of channel on silica were 0.95 eV off, against 0.57. Six conduction edges by internal photoemission were from 0.4 eV too low to 1.4 eV too high. These figures are from before hydrogen was tethered to the anions in the melt. The channel's gap, which the barrier for electrons subtracts, is unchecked, as are the density, the permittivity and the bonds.", "properties": {}}, "caveats": ["The barriers rest on the dipoles of the film's faces, which the potential and the assumed amount of hydrogen set, and the standard errors leave that out. The potential feels no long-range field, and nothing keeps a film unpolarised. So a stack's barriers are for the film's middle, between faces whose own can differ by 2 eV. An insulator that is grown on a sheet may meet it quite differently, and its screening of the sheet's gap isn't included.", "A stack has a gap if r²SCAN gives it over 0.3 eV at its one k-point. The others are averaged in, and the mean is unsound if they are the majority.", "By our own rule, a cell is partly crystallised if its cations' strongest Bragg peak is over half a perfect crystal's. Glassy ones have 0.15 to 0.4 of it, and some lie between.", "The hybrid's gaps of these glasses can miss those of real films by about 2 eV either way. Silica's is 9.9 eV against a measured 8.9 (Afanas'ev and Stesmans, 2000).", "The quick quench leaves defects in some films, such as molecules of water, or silicon with under four anions."], "this_stack": {"electron_barrier_ev": -0.731, "hole_barrier_ev": 4.201, "r2scan_gap_at_one_k_point_ev": 0.561}, "mean_of_all_stacks": {"electron_barrier_ev": -0.175, "hole_barrier_ev": 3.644, "percent_with_a_gap": 100.0}, "partly_crystallised": false, "strongest_bragg_peak_of_the_cations": 0.231, "closest_pair_across_without_hydrogen": {"atoms": "Se–O", "angstrom": 3.05}, "hydrogens_on_no_anion": 0, "oxygens_with_two_or_more_hydrogens": 2, "quench_ps": 14.4, "structure_from_learned_potential": {"lattice_angstrom": [[11.46, 0.0, 0.0], [-5.73, 9.924, 0.0], [0.0, 0.0, 24.875]], "sites_fractional": [["Mo", 0.1541, 0.6474, 0.0656], ["Se", 0.82, 0.3146, 0.9983], ["Se", 0.8217, 0.3159, 0.1303], ["Mo", 0.3197, 0.9801, 0.0663], ["Se", 0.988, 0.6488, 0.999], ["Se", 0.9871, 0.6465, 0.1322], ["Mo", 0.1519, 0.1462, 0.0653], ["Se", 0.8203, 0.8133, 0.9992], ["Se", 0.8191, 0.8152, 0.1325], ["Mo", 0.3209, 0.4816, 0.0662], ["Se", 0.987, 0.1471, 0.9979], ["Se", 0.9849, 0.147, 0.1309], ["Mo", 0.4874, 0.8141, 0.0659], ["Se", 0.1558, 0.482, 0.9986], ["Se", 0.1528, 0.4798, 0.1322], ["Mo", 0.4873, 0.3147, 0.0659], ["Se", 0.1514, 0.9777, 0.0005], ["Se", 0.1528, 0.9812, 0.1329], ["Mo", 0.6536, 0.6479, 0.066], ["Se", 0.3201, 0.315, 1.0], ["Se", 0.3188, 0.3123, 0.1315], ["Mo", 0.8193, 0.9805, 0.0648], ["Se", 0.4873, 0.6476, 0.9994], ["Se", 0.4873, 0.6478, 0.1329], ["Mo", 0.6535, 0.1474, 0.0653], ["Se", 0.3209, 0.8145, 0.9995], ["Se", 0.3202, 0.8135, 0.1325], ["Mo", 0.8206, 0.4822, 0.065], ["Se", 0.4856, 0.1473, 0.9995], ["Se", 0.4877, 0.1478, 0.1323], ["Mo", 0.9857, 0.8131, 0.0666], ["Se", 0.6529, 0.4812, 0.9989], ["Se", 0.6543, 0.4817, 0.1324], ["Mo", 0.9877, 0.3144, 0.0645], ["Se", 0.6525, 0.9808, 0.9986], ["Se", 0.6541, 0.9816, 0.1318], ["O", 0.2154, 0.8669, 0.8758], ["O", 0.779, 0.9437, 0.3852], ["O", 0.5964, 0.2595, 0.7246], ["O", 0.0646, 0.1528, 0.6262], ["O", 0.7808, 0.4123, 0.2903], ["O", 0.5087, 0.2723, 0.2688], ["O", 0.3309, 0.4206, 0.4471], ["Nb", 0.925, 0.9893, 0.419], ["O", 0.7294, 0.1824, 0.2404], ["Nb", 0.5011, 0.2827, 0.6701], ["Nb", 0.41, 0.9382, 0.5864], ["O", 0.3006, 0.3892, 0.6022], ["O", 0.5312, 0.1609, 0.613], ["Nb", 0.9737, 0.4562, 0.6661], ["Nb", 0.9864, 0.7507, 0.513], ["O", 0.7, 0.3619, 0.8259], ["O", 0.5714, 0.3944, 0.6087], ["O", 0.8982, 0.714, 0.5842], ["Nb", 0.5669, 0.1852, 0.8057], ["O", 0.3585, 0.683, 0.6932], ["O", 0.998, 0.6298, 0.6596], ["O", 0.0766, 0.2245, 0.2471], ["Nb", 0.4189, 0.6298, 0.4014], ["Nb", 0.7298, 0.1779, 0.5925], ["O", 0.8731, 0.8046, 0.7715], ["O", 0.8658, 0.9932, 0.6978], ["Nb", 0.9603, 0.0375, 0.5657], ["O", 0.3463, 0.5716, 0.5415], ["O", 0.2824, 0.6436, 0.4426], ["Nb", 0.4207, 0.87, 0.7326], ["O", 0.6877, 0.2988, 0.5252], ["Nb", 0.9965, 0.999, 0.7562], ["O", 0.8728, 0.6805, 0.2496], ["O", 0.9703, 0.4122, 0.8421], ["O", 0.8579, 0.5235, 0.7503], ["Nb", 0.3264, 0.9942, 0.4593], ["O", 0.0446, 0.9221, 0.6904], ["O", 0.2495, 0.7961, 0.3211], ["Nb", 0.1141, 0.8195, 0.6653], ["O", 0.8143, 0.3578, 0.6271], ["O", 0.0165, 0.1926, 0.4194], ["O", 0.3271, 0.7308, 0.5929], ["O", 0.8474, 0.5957, 0.483], ["O", 0.7986, 0.883, 0.5934], ["O", 0.8776, 0.8194, 0.465], ["O", 0.9884, 0.7014, 0.3419], ["O", 0.5663, 0.6766, 0.4453], ["Nb", 0.6331, 0.2272, 0.2915], ["O", 0.299, 0.9963, 0.3765], ["O", 0.1186, 0.4249, 0.4993], ["O", 0.6316, 0.5419, 0.2898], ["O", 0.4003, 0.2218, 0.8008], ["O", 0.7338, 0.1005, 0.6551], ["O", 0.0789, 0.5138, 0.742], ["Nb", 0.7868, 0.0786, 0.7301], ["O", 0.1306, 0.0043, 0.8026], ["O", 0.5116, 0.029, 0.2967], ["Nb", 0.4301, 0.401, 0.7985], ["O", 0.0406, 0.9455, 0.5466], ["O", 0.7376, 0.6353, 0.6798], ["O", 0.4503, 0.9333, 0.6602], ["Nb", 0.2181, 0.2564, 0.668], ["O", 0.4499, 0.4135, 0.8739], ["O", 0.0757, 0.6449, 0.53], ["O", 0.6014, 0.4408, 0.4416], ["Nb", 0.8111, 0.582, 0.3154], ["O", 0.2528, 0.1257, 0.4515], ["O", 0.408, 0.3284, 0.5206], ["O", 0.5302, 0.6455, 0.6277], ["O", 0.895, 0.2874, 0.7213], ["O", 0.4047, 0.5174, 0.3464], ["Nb", 0.7072, 0.3337, 0.4304], ["O", 0.3807, 0.2791, 0.358], ["O", 0.8112, 0.6232, 0.8469], ["O", 0.5893, 0.0114, 0.5596], ["Nb", 0.7721, 0.6278, 0.7516], ["O", 0.8864, 0.0428, 0.4951], ["O", 0.2238, 0.8229, 0.7179], ["O", 0.8849, 0.2016, 0.5586], ["O", 0.2495, 0.1325, 0.9009], ["O", 0.3154, 0.1646, 0.6509], ["O", 0.1367, 0.1846, 0.7322], ["O", 0.8416, 0.287, 0.4527], ["O", 0.3532, 0.4034, 0.2422], ["O", 0.7241, 0.1668, 0.7947], ["O", 0.3355, 0.8475, 0.5119], ["O", 0.1403, 0.8552, 0.4655], ["Nb", 0.1272, 0.882, 0.3335], ["O", 0.4782, 0.1088, 0.8687], ["Nb", 0.8631, 0.3725, 0.7887], ["Nb", 0.4118, 0.9111, 0.3507], ["O", 0.9005, 0.0711, 0.7904], ["O", 0.115, 0.2132, 0.5262], ["Nb", 0.9701, 0.2509, 0.4809], ["O", 0.0378, 0.964, 0.3708], ["O", 0.7517, 0.661, 0.3769], ["O", 0.6092, 0.9307, 0.7417], ["O", 0.2918, 0.4437, 0.7961], ["O", 0.4261, 0.0088, 0.7728], ["O", 0.2228, 0.8968, 0.6064], ["O", 0.2606, 0.4456, 0.6897], ["O", 0.8104, 0.4717, 0.3881], ["O", 0.6429, 0.2214, 0.3696], ["Nb", 0.7151, 0.6414, 0.448], ["Nb", 0.2687, 0.3799, 0.5236], ["Nb", 0.5201, 0.2602, 0.5473], ["O", 0.4736, 0.7819, 0.3598], ["O", 0.3406, 0.7229, 0.7891], ["Nb", 0.4522, 0.4077, 0.2958], ["Nb", 0.7247, 0.6945, 0.6008], ["O", 0.4984, 0.2028, 0.4558], ["O", 0.596, 0.5526, 0.7825], ["Nb", 0.3513, 0.5812, 0.6259], ["Nb", 0.2405, 0.6572, 0.516], ["Nb", 0.2545, 0.5583, 0.7516], ["O", 0.382, 0.0699, 0.5361], ["O", 0.4253, 0.3655, 0.7131], ["O", 0.1228, 0.9288, 0.2674], ["O", 0.1065, 0.4743, 0.6238], ["Nb", 0.3917, 0.2909, 0.4314], ["O", 0.6593, 0.6276, 0.5359], ["Nb", 0.2796, 0.0472, 0.8508], ["O", 0.4516, 0.9547, 0.4272], ["H", 0.962, 0.7597, 0.2459], ["H", 0.0719, 0.143, 0.2598], ["H", 0.8243, 0.2432, 0.2349], ["H", 0.1724, 0.29, 0.2449], ["H", 0.3975, 0.3393, 0.8985], ["H", 0.2382, 0.8047, 0.8593], ["H", 0.776, 0.5293, 0.8572], ["H", 0.9037, 0.6727, 0.8588]]}, "structure_after_r2scan": {"lattice_angstrom": [[11.46, 0.0, 0.0], [-5.73, 9.924, 0.0], [0.0, 0.0, 24.875]], "sites_fractional": [["Mo", 0.2382, 0.658, 0.0674], ["Se", 0.9048, 0.3246, 0.0008], ["Se", 0.9059, 0.3254, 0.1338], ["Mo", 0.4046, 0.9909, 0.0677], ["Se", 0.0713, 0.6582, 0.0007], ["Se", 0.071, 0.6565, 0.1346], ["Mo", 0.2369, 0.1568, 0.0677], ["Se", 0.9052, 0.8251, 0.0011], ["Se", 0.9042, 0.8252, 0.1345], ["Mo", 0.4049, 0.4905, 0.0672], ["Se", 0.0699, 0.1568, 0.0011], ["Se", 0.0717, 0.1577, 0.1348], ["Mo", 0.5721, 0.824, 0.0677], ["Se", 0.2377, 0.491, 0.0006], ["Se", 0.2383, 0.4912, 0.1339], ["Mo", 0.5723, 0.3245, 0.0668], ["Se", 0.2376, 0.9899, 0.0021], ["Se", 0.2381, 0.9912, 0.135], ["Mo", 0.7385, 0.6576, 0.0676], ["Se", 0.4041, 0.3226, 0.0008], ["Se", 0.4061, 0.3237, 0.1337], ["Mo", 0.9041, 0.9915, 0.0679], ["Se", 0.5721, 0.6576, 0.0007], ["Se", 0.5713, 0.6564, 0.1344], ["Mo", 0.7379, 0.1572, 0.0676], ["Se", 0.4054, 0.8244, 0.0008], ["Se", 0.4053, 0.8246, 0.1343], ["Mo", 0.9046, 0.4918, 0.0673], ["Se", 0.5716, 0.157, 0.0005], ["Se", 0.5712, 0.1584, 0.1338], ["Mo", 0.071, 0.8237, 0.0683], ["Se", 0.7385, 0.4917, 0.0001], ["Se", 0.7373, 0.4901, 0.1344], ["Mo", 0.0718, 0.3239, 0.0675], ["Se", 0.7376, 0.9907, 0.0007], ["Se", 0.7378, 0.9912, 0.1349], ["O", 0.1906, 0.8674, 0.8765], ["O", 0.7584, 0.9403, 0.3843], ["O", 0.5708, 0.2572, 0.7246], ["O", 0.0413, 0.1515, 0.6244], ["O", 0.7617, 0.4125, 0.2898], ["O", 0.4956, 0.2646, 0.267], ["O", 0.3019, 0.4139, 0.4454], ["Nb", 0.9052, 0.9904, 0.418], ["O", 0.7336, 0.1838, 0.2445], ["Nb", 0.477, 0.2795, 0.6698], ["Nb", 0.3865, 0.9331, 0.5847], ["O", 0.2727, 0.385, 0.6011], ["O", 0.5041, 0.1572, 0.6127], ["Nb", 0.9456, 0.459, 0.6686], ["Nb", 0.9608, 0.748, 0.5111], ["O", 0.6797, 0.3616, 0.8237], ["O", 0.5447, 0.3898, 0.6073], ["O", 0.8701, 0.709, 0.5813], ["Nb", 0.5446, 0.1829, 0.8063], ["O", 0.3298, 0.6787, 0.6923], ["O", 0.9765, 0.6363, 0.6593], ["O", 0.0259, 0.2178, 0.2683], ["Nb", 0.3905, 0.6179, 0.3979], ["Nb", 0.7043, 0.177, 0.5933], ["O", 0.8503, 0.7982, 0.7655], ["O", 0.8454, 0.9978, 0.6954], ["Nb", 0.9349, 0.0344, 0.5654], ["O", 0.3191, 0.5673, 0.5405], ["O", 0.2562, 0.637, 0.441], ["Nb", 0.3997, 0.8678, 0.7316], ["O", 0.6642, 0.295, 0.5282], ["Nb", 0.9725, 0.9943, 0.7551], ["O", 0.8537, 0.681, 0.2478], ["O", 0.9483, 0.4036, 0.8429], ["O", 0.8325, 0.5082, 0.7417], ["Nb", 0.3054, 0.9913, 0.4575], ["O", 0.0237, 0.9268, 0.6875], ["O", 0.2264, 0.7959, 0.318], ["Nb", 0.0948, 0.8242, 0.6645], ["O", 0.7901, 0.3569, 0.6278], ["O", 0.9898, 0.1932, 0.4191], ["O", 0.3031, 0.7283, 0.591], ["O", 0.8204, 0.5928, 0.4811], ["O", 0.773, 0.8791, 0.5924], ["O", 0.8539, 0.8175, 0.4636], ["O", 0.963, 0.7008, 0.3422], ["O", 0.5385, 0.6696, 0.4421], ["Nb", 0.6236, 0.2235, 0.2891], ["O", 0.2762, 0.9908, 0.376], ["O", 0.0924, 0.4211, 0.5001], ["O", 0.605, 0.5323, 0.288], ["O", 0.3749, 0.2188, 0.8002], ["O", 0.7041, 0.0994, 0.656], ["O", 0.0543, 0.5084, 0.744], ["Nb", 0.7642, 0.0767, 0.7306], ["O", 0.1055, 0.0016, 0.8005], ["O", 0.4969, 0.0253, 0.2976], ["Nb", 0.4122, 0.3987, 0.7984], ["O", 0.015, 0.9415, 0.5466], ["O", 0.7122, 0.6255, 0.676], ["O", 0.4269, 0.928, 0.6588], ["Nb", 0.1942, 0.2538, 0.6678], ["O", 0.4452, 0.425, 0.8714], ["O", 0.0517, 0.6436, 0.5283], ["O", 0.5753, 0.4391, 0.4385], ["Nb", 0.7867, 0.5812, 0.3111], ["O", 0.2335, 0.1239, 0.4505], ["O", 0.3837, 0.3261, 0.519], ["O", 0.5017, 0.6404, 0.6266], ["O", 0.8709, 0.2822, 0.7214], ["O", 0.3811, 0.5047, 0.3447], ["Nb", 0.6843, 0.3338, 0.428], ["O", 0.3568, 0.2667, 0.3563], ["O", 0.814, 0.6204, 0.8377], ["O", 0.5655, 0.0086, 0.5588], ["Nb", 0.7533, 0.6192, 0.7467], ["O", 0.8612, 0.04, 0.4946], ["O", 0.2036, 0.8302, 0.7179], ["O", 0.8584, 0.1976, 0.5587], ["O", 0.2192, 0.1283, 0.9003], ["O", 0.289, 0.16, 0.6513], ["O", 0.1078, 0.1833, 0.7312], ["O", 0.8181, 0.2898, 0.4538], ["O", 0.3158, 0.3735, 0.2427], ["O", 0.7004, 0.1624, 0.795], ["O", 0.313, 0.8448, 0.5098], ["O", 0.1182, 0.8539, 0.4648], ["Nb", 0.102, 0.8775, 0.3318], ["O", 0.4544, 0.1109, 0.8688], ["Nb", 0.8424, 0.3681, 0.7897], ["Nb", 0.3885, 0.9069, 0.3491], ["O", 0.872, 0.0602, 0.7905], ["O", 0.0909, 0.2092, 0.5247], ["Nb", 0.943, 0.2482, 0.4813], ["O", 0.0183, 0.9639, 0.3714], ["O", 0.7278, 0.6636, 0.3734], ["O", 0.5858, 0.9246, 0.7407], ["O", 0.2759, 0.4444, 0.7956], ["O", 0.4104, 0.0098, 0.7715], ["O", 0.2026, 0.8983, 0.6051], ["O", 0.2382, 0.4432, 0.6895], ["O", 0.7853, 0.4735, 0.3869], ["O", 0.6246, 0.2225, 0.3678], ["Nb", 0.692, 0.6416, 0.4438], ["Nb", 0.2441, 0.376, 0.5225], ["Nb", 0.495, 0.2564, 0.5462], ["O", 0.4416, 0.7704, 0.3575], ["O", 0.3189, 0.7212, 0.7872], ["Nb", 0.426, 0.39, 0.2929], ["Nb", 0.6976, 0.6899, 0.5983], ["O", 0.4785, 0.203, 0.4557], ["O", 0.5792, 0.5443, 0.7773], ["Nb", 0.3234, 0.5771, 0.6254], ["Nb", 0.2156, 0.6534, 0.5133], ["Nb", 0.2312, 0.554, 0.7517], ["O", 0.3587, 0.0665, 0.5348], ["O", 0.3984, 0.3612, 0.7117], ["O", 0.0888, 0.9209, 0.2662], ["O", 0.0819, 0.4775, 0.628], ["Nb", 0.37, 0.29, 0.429], ["O", 0.6318, 0.6261, 0.5336], ["Nb", 0.2538, 0.0461, 0.8517], ["O", 0.4327, 0.9533, 0.4261], ["H", 0.9381, 0.7683, 0.2452], ["H", 0.0269, 0.1329, 0.2658], ["H", 0.8301, 0.2121, 0.249], ["H", 0.1221, 0.2811, 0.2576], ["H", 0.4288, 0.3833, 0.9072], ["H", 0.2058, 0.7967, 0.8637], ["H", 0.7693, 0.54, 0.8597], ["H", 0.8717, 0.6965, 0.8601]]}, "definitions": "The barrier for holes is the channel's valence edge less the insulator's, and that for electrons is the insulator's conduction edge less the channel's. By our own rule, the glass's valence edge passes over one filled level for every 20 anions, which in oxides usually puts it 0.2 to 0.7 eV under the highest, and with nitrogen can put it further. Its conduction edge passes over up to as many empty levels that are spread over fewer than ten atoms.", "run_times": ["r²SCAN and HSE06 on the channel in our DFT code, 2 runs (3 to 12 atoms): 10 to 58 s each on 16 vCPUs (AMD EPYC).", "melt, quench and vibrations of the glass with PET-MAD, 6 runs (98 atoms): 1,696 to 1,790 s each on 4 vCPUs (Intel Xeon).", "r²SCAN relaxation of the glass in our DFT code, 6 runs (98 atoms): 217 to 749 s each on 16 vCPUs (AMD EPYC, Intel Xeon).", "levels of the glass in our DFT code, once with HSE06 and twice with dielectric-dependent PBE0, 6 runs (98 atoms): 242 to 459 s each on 16 vCPUs (AMD EPYC).", "melt and quench of the film with PET-MAD, 16 runs (131 atoms): 1,383 to 2,954 s each on 4 vCPUs (AMD EPYC, Intel Xeon).", "relaxation of the sheet on the film with PET-MAD and D3, 16 runs (167 atoms): 237 to 698 s each on 4 vCPUs (AMD EPYC, Intel Xeon).", "r²SCAN+rVV10 relaxation of the stack in our DFT code, 16 runs (167 atoms): 83 to 204 s each on 16 vCPUs (AMD EPYC, Intel Xeon)."]}